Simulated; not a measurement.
{"formula": "Sr2BiIn3O8", "space_group": "R3m", "property": "Raman spectrum", "method": {"name": "harmonic modes at Γ, from force constants, Born charges and Raman tensors by perturbation theory in r²SCAN, with Placzek's formula for a powder's areas at 532 nm and 300 K, off resonance", "program": "The DFT code, with our own scripts for the modes, their symmetries and their areas", "known_error": "In our tests on 40 insulators, half of 110 measured Raman lines were met within 1.4%, and nine in ten within 7%; the line of largest area was the one that is measured strongest in 8 of 10 crystals (whose spectra we took from memory), and no efficiency was set against a measured one."}, "notes": ["Strongest means of largest area. Widths aren't calculated, and a narrow line may stand taller.", "Only a few kinds of bond are examined in naming a mode's motion, so it may also stretch others.", "The vibrations are calculated without spin–orbit coupling, which can shift them with such heavy atoms.", "Stability away from Γ wasn't calculated.", "The remaining notes are on the crystal's structure and ground state.", "With spin–orbit coupling a gap in r²SCAN is usually too narrow, so it needn't be nearer the real one than the gap without."], "caution": "Some of these results are doubtful; see the notes after them.", "values": {"lines_allowed_by_symmetry": 23, "strongest_line_cm-1": 312, "strongest_line_percent_of_area": 22, "strongest_line_efficiency_1e-9_per_cm_per_sr": 200, "total_efficiency_1e-9_per_cm_per_sr": 900, "lines": [{"frequency_cm-1": 91, "symmetry": "E", "area_percent_of_strongest": "<1", "kinetic_energy_and_motion": "In 52%, Sr 38%"}, {"frequency_cm-1": 101, "symmetry": "A1", "area_percent_of_strongest": 10, "kinetic_energy_and_motion": "Bi 64%, Sr 19%"}, {"frequency_cm-1": 101, "symmetry": "E", "area_percent_of_strongest": 11, "kinetic_energy_and_motion": "Bi 63%, In 22%"}, {"frequency_cm-1": 124, "symmetry": "E", "area_percent_of_strongest": 13, "kinetic_energy_and_motion": "Sr 59%, In 30%"}, {"frequency_cm-1": 127, "symmetry": "A1", "area_percent_of_strongest": 8, "kinetic_energy_and_motion": "Sr 86%"}, {"frequency_cm-1": 153, "symmetry": "E", "area_percent_of_strongest": 10, "kinetic_energy_and_motion": "In 65%, Sr 32%"}, {"frequency_cm-1": 202, "symmetry": "A1", "area_percent_of_strongest": 25, "kinetic_energy_and_motion": "In 40%, Sr 36%, O 18%"}, {"frequency_cm-1": 217, "symmetry": "E", "area_percent_of_strongest": "<1", "kinetic_energy_and_motion": "In 56%, Sr 29%"}, {"frequency_cm-1": 239, "symmetry": "E", "area_percent_of_strongest": 32, "kinetic_energy_and_motion": "O 86%; stretches In–O"}, {"frequency_cm-1": 256, "symmetry": "A1", "area_percent_of_strongest": 51, "kinetic_energy_and_motion": "In 49%, Sr 30%, O 20%"}, {"frequency_cm-1": 285, "symmetry": "E", "area_percent_of_strongest": 34, "kinetic_energy_and_motion": "O 96%"}, {"frequency_cm-1": 301, "symmetry": "E", "area_percent_of_strongest": 38, "kinetic_energy_and_motion": "O 91%"}, {"frequency_cm-1": 303, "symmetry": "A1", "area_percent_of_strongest": 31, "kinetic_energy_and_motion": "O 71%, In 27%"}, {"frequency_cm-1": 312, "symmetry": "A1", "area_percent_of_strongest": 100, "kinetic_energy_and_motion": "O 75%, In 21%"}, {"frequency_cm-1": 374, "symmetry": "E", "area_percent_of_strongest": "<1", "kinetic_energy_and_motion": "O 88%; stretches In–O"}, {"frequency_cm-1": 399, "symmetry": "E", "area_percent_of_strongest": 5, "kinetic_energy_and_motion": "O 97%; stretches In–O"}, {"frequency_cm-1": 402, "symmetry": "A1", "area_percent_of_strongest": 3, "kinetic_energy_and_motion": "O 90%; stretches In–O"}, {"frequency_cm-1": 419, "symmetry": "E", "area_percent_of_strongest": 12, "kinetic_energy_and_motion": "O 93%; stretches Bi–O and In–O"}, {"frequency_cm-1": 440, "symmetry": "A1", "area_percent_of_strongest": 1, "kinetic_energy_and_motion": "O 98%"}, {"frequency_cm-1": 471, "symmetry": "E", "area_percent_of_strongest": 18, "kinetic_energy_and_motion": "O 95%; stretches In–O"}, {"frequency_cm-1": 513, "symmetry": "E", "area_percent_of_strongest": 2, "kinetic_energy_and_motion": "O 98%; stretches In–O"}, {"frequency_cm-1": 560, "symmetry": "A1", "area_percent_of_strongest": 12, "kinetic_energy_and_motion": "O 98%; stretches In–O and Bi–O"}, {"frequency_cm-1": 589, "symmetry": "A1", "area_percent_of_strongest": 34, "kinetic_energy_and_motion": "O 99%; stretches In–O and Bi–O"}], "optical_modes_by_where_symmetry_allows_them": {"Raman and infrared": "10A1 + 13E", "neither Raman nor infrared": "3A2"}, "mean_electronic_permittivity": 4.14}, "structure": {"cell": {"a": 6.616, "c": 17.718}, "sites": [["Sr", "3a", 0, 0, 0], ["Sr", "3a", 0, 0, 0.3737], ["Bi", "3a", 0, 0, 0.6177], ["In", "9b", 0.1705, 0.8295, 0.8306], ["O", "3a", 0, 0, 0.232], ["O", "3a", 0, 0, 0.7783], ["O", "9b", 0.1505, 0.8495, 0.0975], ["O", "9b", 0.1705, 0.8295, 0.569]], "relaxed_in": "r²SCAN", "starting_structure": "a calculated one from the Alexandria database"}, "ground_state": {"method": "r²SCAN", "program": "dft", "energy_above_hull_meV_per_atom": 97, "magnetic_order": "none"}, "notes_on_the_results": {"notes": ["In the vibration at 312 cm⁻¹, with the largest move of an atom taken as 0.1 Å, the first-order changes of length include +0.02 Å for Bi–O (2.14 Å long), −0.02 to +0.06 Å for In–O (2.15 to 2.29 Å long, and changing most at 2.16) and −0.04 to +0.03 Å for Sr–O (2.33 to 2.54 Å long, and changing most at 2.51).", "For the three strongest lines, the sites with at least 15% of the kinetic energy are: O2 (48%), In (21%) and O4 (21%) in the A1 line at 312 cm⁻¹; In (49%) and Sr1 (30%) in the A1 line at 256 cm⁻¹; O3 (59%) and O4 (17%) in the E line at 301 cm⁻¹. An element's sites are numbered in the structure's order.", "With a least direct gap of only 2.85 eV in r²SCAN, the Raman strengths are rough, and in our test a gap of 1.2 eV gave ZnO the wrong strongest line. They grow fast as a gap narrows, so any error in the gap shows in them, and a laser of 2.33 eV that is near the real gap, or above it, gives other strengths, by resonance.", "Polar modes are given at their transverse frequencies, with only the Raman area that is scattered within about 15 cm⁻¹ of those. Their longitudinal and oblique waves scatter at other frequencies, up to 595 cm⁻¹, and are left out of the lines, the total and the shares.", "The remaining notes are on the crystal's structure and ground state.", "Without spin–orbit coupling, a wide gap in r²SCAN of an oxide of Bi is typically within about 10% of the measured edge of absorption."]}, "run_times": {"this_property": ["r²SCAN DFPT Γ-point phonons, permittivity and Born charges with their ground state (14 atoms, 4×4×4 k-mesh, further k-points of its own for the field's response): 22 s on 16 vCPUs (AMD EPYC).", "r²SCAN DFPT Raman tensors and χ⁽²⁾ with their ground state (14 atoms, 4×4×4 k-mesh, further k-points of its own for the field's response): 56 s on 16 vCPUs (AMD EPYC).", "Together these used 21 vCPU-minutes."]}}